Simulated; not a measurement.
{"step": "Cu(CF3C(O)CC(CF3)O)(vtms)* → Cu(vtms)* + CF3C(O)CC(CF3)O*", "abbreviations": {"vtms": "vinyltrimethylsilane, SiC5H12"}, "face": "θ-CuAl₂(101)", "about": "Part of a network of reactions for the thermal atomic layer deposition of CuAl2 on itself. The slab was cut from the crystal at rev-vdW-DF2's lattice (a = 6.044, c = 4.870 Å), and is 6.3 Å thick, with its lowest 42% of atoms held and Al and Cu outermost. In rev-vdW-DF2 its surface energy is 20% above that of the lowest face that was tried, (001), at chemical potentials midway between those of the film's equilibria with its two neighbouring solids. In rev-vdW-DF2's tests of this slab with Cl, CO and an adatom, a finer k-mesh than the energies' moved an energy of adsorption by up to 0.03 eV (2.5%), a wider cell (where the site was the same) by 0.01 eV (1.1%), and more held layers by 0.11 eV (10.4%), where the percentages are of those energies' mean size. By rev-vdW-DF2's static energies this ending would take up more Al even at the film's Al-poor limit, so a lone fragment here binds to a face that would probably be partly covered. The film is taken to be this form of the crystal, though it may grow in another, or be amorphous.", "method": "Plane-wave PAW DFT in our DFT code. rev-vdW-DF2 made the structures and vibrations, from starts that learned potentials proposed, and r²SCAN+rVV10, optB88-vdW and RPBE are single points on those structures. optB88-vdW is close kin to rev-vdW-DF2, so their agreement shows little, and RPBE has no dispersion, so it binds large fragments too weakly. A star marks what is adsorbed. Each fragment is alone in its cell on a clean face, where a film that grows is crowded and rough. Energies are electronic, with no zero-point energy unless they say so. The slab is Al64Cu32, with its lowest 40 atoms held, in a cell of 1.88 nm² by 25 Å, with a dipole correction. Its k-mesh is 2×2 shifted for structures and 2×2 shifted for energies, which are extrapolated from a Gaussian smearing of 0.2 eV. Each energy had a search for lower electronic states. rev-vdW-DF2's also tested for a magnet, and the other methods have spin only where it found one. Wavenumbers are with the slab held still, so by the reduced mass the stretch of a bond to one of its atoms is too low, by up to about half where that atom is much the lighter. Reactants and products are each at their lowest found, and apart, from runs that aren't among those timed here. Atoms count as bonded within 1.22 times the sum of their covalent radii plus 0.1 Å, and hollows of different stacking aren't told apart.", "search": "The learned potential PET-MAD began 32 scans, and refined the lowest, which it also tried at 24 other places. Another learned potential climbed from 32 copies of the lowest tops. A second search began from a low pose of Cu(CF3C(O)CC(CF3)O)(vtms)* that DFT had relaxed. DFT tried 5 of the lowest paths, and a lower one may exist. Moves between sites and conformers are taken to be faster than the step. One calculator jumped between all these structures, which is the likely cause of any warning on its trajectory's energy.", "known_errors": ["Against 15 barriers of small molecules on Ru, Rh, Ir and NiAl, derived from measurements (three are those of functionals that match molecular beams, one of them RPBE), the mean absolute error was 0.41 eV (46% of the mean size) in rev-vdW-DF2, 0.50 (55%) in r²SCAN+rVV10, 0.35 (39%) in optB88-vdW and 0.16 (18%) in RPBE. On average rev-vdW-DF2 put the 7 from the gas 0.56 eV (77%) too low, the 5 splittings on the surface 0.29 eV (31%) too low and the 3 recombinations 0.28 eV (22%) too high. In rev-vdW-DF2, 29 differences between them of over 0.2 eV (0.87 on average) were 58% off, and 86% had the right sign. So rev-vdW-DF2 missed our pass mark (0.2 eV and 25%, with differences under 50% off and 85% right in sign). RPBE met it. Trends between faces are barely tested. No measured case had a halogen, a precursor or a large ligand, or was on Mo or a silicide.", "In all 26 whole reactions that were checked against tabulated enthalpies (of metal halides, carbonyls and RuO₄), all four methods put the way from the gaseous precursor to the film too far uphill, by a mean 1.6 to 1.9 eV a molecule (47% to 57% of the mean size). Their spread doesn't show this error, and how it's shared among the steps is unknown.", "A random 162 steps were searched again on PET-MAD alone, about three times as hard and from another seed. In rev-vdW-DF2 its top was over 0.1 eV lower (about 14% of a typical barrier) in 24, and that much higher in 11. Only 10 of the lower ones were converged saddles that lead to the products, and those were at most 0.5 eV lower.", "As a test of the program alone, VASP made r²SCAN+rVV10 single points on the same structures for 1099 steps of smaller fragments without spin. Its barriers differed from our DFT code's by a mean 0.004 eV (0.6% of their mean size), and by at most 0.03."], "outcome": "The top is a saddle that was converged on DFT's forces, with a negative curvature along its mode. DFT relaxations from its two sides gave the structures before and after it. Those could stop at 0.05 eV/Å, so either may be a shelf and no true minimum. The Cu–O distance is already 2.26 Å in the minimum before this saddle, as such a bond is stretched in the reactant too.", "top_above_the_reactants_eV": {"rev-vdW-DF2": 0.03, "r²SCAN+rVV10": -0.01, "optB88-vdW": 0.06, "RPBE": 0.06, "range": "0.07 eV, of values near zero (0.07 eV without RPBE)"}, "reaction_energy_eV": {"rev-vdW-DF2": -0.7, "r²SCAN+rVV10": -0.92, "optB88-vdW": -0.64, "RPBE": -0.27, "range": "0.65 eV, 103% of their mean size (0.28 eV without RPBE)", "signs": "agree"}, "rates": {"about": "By transition-state theory, at kT/h over the highest in free energy of the top and the two sides, with no tunnelling, diffusion or count of equivalent paths. Where two fragments meet, a constant is per site, and is to be multiplied by both coverages. The adsorbate's atoms vibrate harmonically on a rigid slab, with imaginary modes and those under 50 cm⁻¹ raised to that, which understates the entropy of what is loosely bound.", "°C": [200, 300, 400], "forward": {"rev-vdW-DF2_zero_point_change_to_the_top_eV": 0.0, "rev-vdW-DF2_prefactor_over_the_top_at_300_°C_per_s": "1.3e+12", "log10_rate_constant_per_s": {"rev-vdW-DF2": [11.8, 11.8, 11.9], "r²SCAN+rVV10": [12.2, 12.1, 12.1], "optB88-vdW": [11.5, 11.6, 11.7], "RPBE": [11.5, 11.6, 11.7], "range": [0.7, 0.5, 0.4], "range_without_RPBE": [0.7, 0.5, 0.4]}}, "backward": {"rev-vdW-DF2_zero_point_change_to_the_top_eV": 0.04, "rev-vdW-DF2_prefactor_over_the_top_at_300_°C_per_s": "3.3e+13", "log10_rate_constant_per_s": {"rev-vdW-DF2": [5.3, 6.8, 7.8], "r²SCAN+rVV10": [3.3, 5.2, 6.4], "optB88-vdW": [5.5, 7.0, 8.0], "RPBE": [9.5, 10.3, 10.8], "range": [6.2, 5.1, 4.4], "range_without_RPBE": [2.2, 1.8, 1.6]}}}, "in_rev-vdW-DF2": {"apart": {"Cu(CF3C(O)CC(CF3)O)(vtms)*": "Cu to 3 Al and 1 Cu; O to 1 Al (×2); C to 1 Al and 1 Cu", "Cu(vtms)*": "Cu to 5 Al and 1 Cu; C to 1 Al and 1 Cu; C to 1 Al", "CF3C(O)CC(CF3)O*": "O to 2 Al; C to 2 Al; C to 1 Al and 1 Cu; C to 1 Cu; O to 1 Al"}, "along_the_path": {"before": {"eV_against_the_top_on_the_structures_mesh": -0.03, "parting_Cu1–O24_Å": 2.26, "bonded": "Cu to 3 Al and 1 Cu; O to 1 Al (×2); C to 1 Al and 1 Cu"}, "top": {"eV_against_the_top_on_the_structures_mesh": 0.0, "parting_Cu1–O24_Å": 2.63, "bonded": "Cu to 4 Al and 1 Cu; O to 1 Al (×2); C to 1 Al and 1 Cu"}, "after": {"eV_against_the_top_on_the_structures_mesh": -0.42, "parting_Cu1–O24_Å": 3.7, "bonded": "Cu to 5 Al and 1 Cu; O to 1 Al (×2); C to 1 Cu"}}, "at_the_top": {"bonds_to_the_slab_Å": {"Cu1–Cu(s)": [2.43], "Cu1–Al(s)": [2.62, 2.63, 2.7, 2.93], "O20–Al(s)": [1.82], "C22–Cu(s)": [2.13], "C22–Al(s)": [2.23], "O24–Al(s)": [1.81]}, "own_bonds_Å": {"Cu1–C2": 2.2, "Cu1–C5": 2.27, "C2–C5": 1.37, "C5–Si7": 1.9, "Si7–C8": 1.88, "Si7–C12": 1.88, "Si7–C16": 1.87, "O20–C21": 1.3, "C21–C22": 1.4, "C22–C23": 1.39, "C23–O24": 1.33, "C23–C25": 1.52, "C25–F26": 1.36, "C25–F27": 1.36, "C25–F28": 1.35, "C21–C29": 1.53, "C29–F30": 1.35, "C29–F31": 1.36, "C29–F32": 1.35}, "bader_charge_e": -2.28, "bader_charges_e": {"Cu1": -0.2, "C2": -0.12, "C5": -0.71, "Si7": 2.79, "C8": -0.72, "C12": -0.69, "C16": -0.73, "O20": -1.31, "C21": 0.73, "C22": -0.54, "C23": 0.63, "O24": -1.33, "C25": 1.74, "F26": -0.63, "F27": -0.62, "F28": -0.63, "C29": 1.76, "F30": -0.63, "F31": -0.63, "F32": -0.61}, "work_function_eV": {"clean": 4.58, "with_it": 4.53}, "d_band_centre_of_the_bonded_atoms_when_clean_eV": -3.3, "largest_move_of_a_slab_atom_Å": 0.41, "wavenumbers_cm-1": "13 28 33 40 41 48 55 63 71 77 85 92 97 113 120 130 146 150 157 163 167 188 195 196 205 207 230 239 263 277 305 318 346 355 402 443 475 484 499 501 526 551 586 589 626 634 641 662 672 678 681 692 741 742 752 830 833 837 843 917 953 1013 1038 1054 1067 1108 1115 1143 1190 1232 1237 1240 1242 1247 1352 1365 1391 1394 1396 1406 1410 1416 1499 1514 2922 2933 2938 2973 2990 2993 2999 3013 3018 3019 3043 3131", "structure_Å": "Cu1 0.00 0.00 0.83; C2 0.25 0.37 2.98; H3 0.99 1.16 2.93; H4 -0.72 0.66 3.41; C5 0.57 -0.96 2.81; H6 1.61 -1.17 2.53; Si7 -0.35 -2.42 3.60; C8 0.30 -4.04 2.92; H9 1.40 -4.11 2.99; H10 -0.11 -4.88 3.50; H11 0.02 -4.21 1.87; C12 0.14 -2.29 5.41; H13 -0.24 -1.36 5.85; H14 1.23 -2.31 5.54; H15 -0.28 -3.13 5.99; C16 -2.22 -2.36 3.45; H17 -2.65 -1.46 3.91; H18 -2.55 -2.41 2.41; H19 -2.63 -3.24 3.98; O20 -2.35 4.98 1.49; C21 -2.01 3.86 2.05; C22 -2.18 2.61 1.45; C23 -2.71 1.47 2.03; O24 -2.50 0.22 1.60; C25 -3.68 1.52 3.21; F26 -4.82 0.85 2.92; F27 -3.14 0.92 4.31; F28 -4.02 2.77 3.56; C29 -1.26 4.09 3.36; F30 -1.06 2.95 4.05; F31 -0.04 4.64 3.12; F32 -1.94 4.94 4.16; Al(s) 0.05 0.35 -1.78; Al(s) -0.30 -2.25 -0.62; Al(s) -0.79 2.59 -0.29; Cu(s) 1.90 -0.93 -0.36; Al(s) 1.88 1.63 -0.01; Al(s) -3.18 5.09 -0.13; Cu(s) -3.39 2.44 -0.31; Al(s) -2.93 -0.13 -0.12"}}, "notes": ["Whatever has over nine atoms other than H is in a wider cell than the rest. Each energy is taken against its own cell's clean slab."], "doubts": ["Some of these results are doubtful; see the notes after them."], "notes_on_the_results": {"doubts": ["Cu(CF3C(O)CC(CF3)O)(vtms)* is 0.25 eV higher in rev-vdW-DF2 in the lowest pose found with no bond past the usual limit.", "On a rigid slab the saddle has no imaginary mode, so its lowest one is left out of the rates."]}, "run_times": ["a search for a fragment's poses with the learned potential PET-MAD (128 atoms): 1,959 s on 16 vCPUs (AMD EPYC).", "a search for a step's saddles with the learned potential PET-MAD, 2 runs (128 atoms): 1,915 to 2,645 s each on 16 vCPUs (AMD EPYC).", "rev-vdW-DF2 search for a saddle and its ends in our DFT code, with the learned potential PET-MAD choosing the steps, 2 runs (128 atoms): 996 to 2,470 s each on 16 vCPUs (AMD EPYC).", "rev-vdW-DF2 relaxation of a slab in our DFT code (96 atoms): 142 s on 16 vCPUs (Intel Xeon).", "rev-vdW-DF2 single point on a slab in our DFT code, with a search for lower electronic states, 3 runs (96 to 128 atoms): 40 to 646 s each on 16 vCPUs (Intel Xeon).", "r²SCAN+rVV10 single point on a slab in our DFT code, with a search for lower electronic states, 2 runs (96 to 128 atoms): 129 to 136 s each on 16 vCPUs (AMD EPYC, Intel Xeon).", "optB88-vdW single point on a slab in our DFT code, with a search for lower electronic states, 2 runs (96 to 128 atoms): 31 to 73 s each on 16 vCPUs (AMD EPYC).", "RPBE single point on a slab in our DFT code, with a search for lower electronic states, 2 runs (96 to 128 atoms): 27 to 34 s each on 16 vCPUs (AMD EPYC).", "searches for saddles and their ends with a learned potential, and not DFT (128 atoms): 18 s on one shared H100.", "rev-vdW-DF2 force constants of an adsorbate by finite differences in our DFT code, 6 runs (128 atoms): 739 to 2,467 s each on 16 vCPUs (AMD EPYC, Intel Xeon)."]}